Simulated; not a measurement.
{"formula": "NaGeTcO5", "space_group": "C2/c", "property": "band gap", "method": {"name": "HSE06, without phonons or spin–orbit coupling", "program": "dft", "known_error": "In our one test on a magnet of a 4d or 5d metal HSE06's gap was about 2 eV wider than the measured one, and in 44 magnetic insulators of 3d metals it missed by 0.7 eV on average."}, "notes": ["Whether the gap is direct is judged in the zone of the magnetic cell, which is twice as large as the crystal's primitive cell and folds its bands.", "The remaining notes are on the crystal's structure and ground state.", "Without a U, r²SCAN can turn an insulating oxide or halide with moments into a metal.", "r²SCAN can give a metal moments that are too large, or that the real one lacks, and can choose the wrong order."], "caution": "Some of these results are doubtful; see the notes after them.", "structure": {"cell": {"a": 6.723, "b": 8.878, "c": 7.211, "beta": 114.68}, "sites": [["Na", "4e", 0, 0.3304, 0.25], ["Ge", "4e", 0, 0.6873, 0.25], ["Tc", "4a", 0, 0, 0], ["O", "4e", 0, 0.0556, 0.25], ["O", "8f", 0.1083, 0.2038, 0.6109], ["O", "8f", 0.195, 0.4366, 0.9172]], "relaxed_in": "r²SCAN", "starting_structure": "a calculated one from the Alexandria database"}, "values": {"band_gap_eV": 1.06, "gap_type": "direct", "least_direct_gap_eV": 1.06}, "ground_state": {"method": "r²SCAN", "program": "dft", "energy_above_hull_meV_per_atom": 44, "band_gap_eV": 0.0, "magnetic_order": "antiferromagnetic"}, "notes_on_the_results": {"notes": ["HSE06 can hold up moments and open a false gap in a compound of a 4d or 5d metal that is really a metal, as many ruthenates and molybdates are.", "The structure was relaxed as a metal's, since r²SCAN leaves it no gap."]}, "run_times": {"this_property": ["HSE06 single point with band energies (32 atoms, 40 k-points, bands at 10 k-points, spin-polarised): 2.4 min on 32 vCPUs (Intel Xeon)."]}}